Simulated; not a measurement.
{"formula": "Ba3Cu4Zn2", "space_group": "C2/m", "property": "optical response and colour of a metal", "method": {"name": "r²SCAN", "program": "dft", "known_error": "In our tests on 21 metals, its reflectance near 633 nm missed the measured one by 4 percentage points in the median, but by 19 to 28 in copper, TiN and AuAl₂, and in an earlier test by 38 in VN."}, "notes": ["The spectrum is that of independent particles, without local fields or spin–orbit coupling. The free electrons' damping isn't calculated, but taken as 0.1 eV. The transitions between bands are smeared by 0.1 eV, and their lifetimes, which would smooth peaks and dips, are left out.", "A reflectance is a flat surface's at normal incidence, and the colour is that of its mirror reflection in daylight. They and ε are means over polarisations. The film is free-standing and has that mean ε, and the sunlight is AM1.5G. The sphere is far smaller than the wavelength, and a value for a range is a mean over photon energy.", "r²SCAN puts the filled d bands of Cu too high, so any transitions from them begin too low, in a true metal by some tenths of an eV.", "The lowest plasmon is taken as the first energy at which ε₁ rises through zero with an ε₂ under 2, or under 5 if that zero is sharp. The strongest peak of energy loss can lie far higher. Over 8 eV ε₁ often grazes zero, so the plasmon can be many eV wide, and another zero could have counted. Its energy hasn't been tested against measurement."], "structure": {"cell": {"a": 11.455, "b": 4.31, "c": 9.388, "beta": 99.72}, "sites": [["Ba", "2a", 0, 0, 0], ["Ba", "4i", 0.3888, 0, 0.6157], ["Cu", "4i", 0.1239, 0, 0.691], ["Cu", "4i", 0.2598, 0, 0.9298], ["Zn", "4i", 0.3057, 0, 0.2027]], "relaxed_in": "r²SCAN", "starting_structure": "a calculated one from the Alexandria database"}, "values": {"unscreened_plasma_energy_of_free_electrons_eV": 3.07, "least_unscreened_plasma_energy_over_polarisations_eV": 2.15, "polarisation_of_plasmon_and_onset": "in the direction in which the crystal conducts best", "lowest_plasmon_eV": 8.4, "interband_onset_eV": null, "reflectance_percent": {"450 nm": 54, "550 nm": 59, "633 nm": 61, "650 nm": 62}, "permittivity_at_633_nm": {"ε1": -7.5, "ε2": 12}, "interband_ε2": {"0.5 eV": 82, "0.75 eV": 48, "1 eV": 34, "1.25 eV": 26, "1.5 eV": 19, "2 eV": 11, "3 eV": 5.9, "5 eV": 3.3}, "plasmonic_quality_−ε1/ε2_at_633_nm": 0.65, "colour_CIELAB": {"L*": 81, "a*": -1, "b*": 5, "C*": 5}, "sunlight_absorbed_by_an_opaque_piece_percent": 37, "daylight_through_a_10_nm_film_percent": 39, "width_of_hyperbolic_range_eV": 0.0, "absorption_of_a_small_sphere_in_water_um2_per_um3": {"400 to 700 nm": 29, "700 to 1350 nm": 5.6}, "mean_interband_ε2_from_800_to_2500_nm": 38}, "ground_state": {"method": "r²SCAN", "program": "dft", "energy_above_hull_meV_per_atom": 35, "magnetic_order": "none"}, "notes_on_the_results": {"notes": ["The free electrons' plasma energy is 3.07 eV (3.9 along b, 2.9 perpendicular to the ab plane and 2.1 along a). The plasmon is given for light polarised in the direction in which the crystal conducts best. With the transitions between bands, the lowest plasmon lies at 8.40 eV, where that polarisation's ε₁ rises through zero and ε₂, with the free electrons' part, is 1.2.", "For light polarised in the direction in which the crystal conducts best, the ε₂ of the transitions between bands is already over 1 at 0.3 eV, the lowest energy that is looked at, so no onset is given. A clear window, in which it stays under 1 just above the plasmon, is looked for only where the plasmon lies under 5 eV.", "At 633 nm, by axis, ε is −13 + 9.2i along b, −10 + 15i at 33° from c and 0.71 + 11i at 24° from a. Depending on the polarisation, the reflectance runs from 43 to 75%, a contrast of 32 points.", "The absorption of a small sphere of it in water has no strong, clear peak between 0.5 and 5 eV, but rises to 126 μm² per μm³ by 5 eV. The sphere's plasmon needs ε₁ near −3.5 and a small ε₂.", "From 1.07 eV to 2.45 eV, ε₁ is negative for one polarisation and positive for another, and that is the widest of several such stretches. But to count as hyperbolic it has to be larger in size than ε₂ in both, and no such range is 0.05 eV wide. Within that stretch it comes nearest at 2.12 eV, where ε is −10 + 7.4i along b and 1.2 + 11i at 26° from a."]}, "run_times": {"this_property": ["r²SCAN single point with independent-particle optics (9 atoms, 288 k-points, 144-point k-mesh for the optics, 145 bands, k·p interpolation between the k-points): 2.6 min on 4 vCPUs (AMD EPYC)."]}}